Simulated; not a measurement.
{"formula": "CaNi2Sn", "space_group": "Pmma", "property": "relaxed structure and formation energy", "method": {"name": "r²SCAN", "program": "dft", "known_error": "On alloys and other crystals with few anions or none in our tests, it missed measured formation enthalpies by 0.05 eV per atom and volumes by 1.5% on average. Its competing phases and elements may have used any of our builds. Put on one zero, their energies agreed within 0.13 meV per atom in nine of ten, but about one magnetic run in fifty ended in another state."}, "notes": ["A learned potential took the relaxation's first steps, and DFT finished it. No distortion of lower symmetry was looked for, except any that an order of spins or orbitals brings, so the crystal may be unstable against one.", "The values with spin–orbit coupling rest on a further run, with no atom moved. All the others leave it out.", "The hull is built from a list of measured and predicted phases of these elements, in the same method. Most of those were relaxed by a learned potential and then loosely by DFT, which in a few left the potential's cell as it was.", "In our tests the cohesive energies of 22 transition metals missed by 0.4 eV per atom on average, and a compound carries its elements' errors in proportion.", "The states at the Fermi level are averaged over about 0.1 eV.", "A label such as Ni1 counts that element's sites, in the structure's order.", "The formation energy is relative to fcc Ca, ferromagnetic fcc Ni and grey Sn.", "r²SCAN puts grey tin, the reference for Sn, about 0.1 eV per atom too far below white tin, the metal (against the real difference in Mehl et al., arXiv:2010.07168). So a metal's formation energy can be about 0.1 eV too high for each Sn atom, as our fit to measured intermetallics also finds, with a wide scatter. That changes its energy above the hull only where elemental Sn is a competing phase."], "values": {"formation_energy_eV_per_atom": -0.333, "energy_above_hull_meV_per_atom": 44, "cohesive_energy_eV_per_atom": 3.99, "band_gap_eV": 0.0, "states_at_fermi_level_per_eV_per_atom": 0.78, "unenhanced_sommerfeld_coefficient_mJ_per_K2_per_mol_of_atoms": 1.83, "density_g_per_cm3": 6.31, "volume_Å3_per_atom": 18.18, "magnetic_order": "none", "kind_of_order_is_decided_in_this_method": false, "list_of_orders": [{"order": "parallel spins (0.2 μB on Ni)", "energy_meV_per_magnetic_atom": -0.7}, {"order": "no moments", "energy_meV_per_magnetic_atom": 0}], "formation_energy_with_spin_orbit_eV_per_atom": -0.334, "band_gap_with_spin_orbit_eV": 0.0, "states_at_fermi_level_with_spin_orbit_per_eV_per_atom": 0.78, "dimensions_of_bonding": 3, "is_polar": false, "nearest_neighbours_Å": {"Ni–Ni": 2.5, "Ni–Sn": 2.55, "Ca–Ni": 2.75}, "neighbours": {"Ca": "7 Ni (1 at 2.75, 2 at 2.89 and 4 at 3.14 Å) and 6 Sn (4 at 3.27 and 2 at 3.37 Å)", "Ni1": "6 Ni (4 at 2.50 and 2 at 2.57 Å), 2 Sn at 2.62 Å and 4 Ca at 3.14 Å [icosahedron]", "Ni2": "6 Ni (4 at 2.50 and 2 at 2.94 Å), 2 Sn at 2.55 Å and 3 Ca (1 at 2.75 and 2 at 2.89 Å)", "Sn": "4 Ni (2 at 2.55 and 2 at 2.62 Å) and 6 Ca (4 at 3.27 and 2 at 3.37 Å)"}, "shortest_distances_of_other_pairs_Å": {"Sn–Sn": 3.55, "Ca–Ca": 3.91}, "lowest_mixture_of_other_formulas": [{"formula": "Ca2NiSn2", "space_group": "C2/m", "share_of_atoms": 0.625, "formation_energy_eV_per_atom": -0.602, "structure_is_from": "OQMD"}, {"formula": "Ni", "share_of_atoms": 0.375}], "energy_above_that_mixture_meV_per_atom": 44}, "structure": {"cell": {"a": 5.137, "b": 4.033, "c": 7.021}, "sites": [["Ca", "2e", 0.25, 0, 0.2901], ["Ni", "2b", 0, 0.5, 0], ["Ni", "2e", 0.25, 0, 0.8983], ["Sn", "2f", 0.25, 0.5, 0.6749]], "relaxed_in": "r²SCAN", "before_relaxation": {"source": "a calculated one from the Alexandria database", "space_group": "Pmma", "cell": {"a": 5.202, "b": 4.057, "c": 7.062}, "sites": [["Ca", "2e", 0.25, 0, 0.2885], ["Ni", "2b", 0, 0.5, 0], ["Ni", "2e", 0.25, 0, 0.8952], ["Sn", "2f", 0.25, 0.5, 0.6698]]}}, "notes_on_the_results": {"notes": ["Another structure of this formula, one built by analogy with a form of CaNi₂Si, in space group P6_3/mmc, lies 2 meV per atom above the crystal, which counts as a tie, and its volume is about 9% larger.", "The relaxed crystal is itself among the listed phases, one from Alexandria.", "No state is clearly lower than this one, of those found from ten collinear starts. The list's distances and energies, per Ni, are from rougher runs with fewer k-points, on the structure relaxed from parallel spins. With the two compared states relaxed and with the full k-points, this state lies 0.1 meV per Ni above parallel spins. That is so slight that the simpler state is shown by convention."]}, "run_times": {"relaxation_and_ground_state": ["The learned potential PET-OMat, first guess at the structure, which DFT may not use (8 atoms): 8 s on 4 vCPUs (Intel Xeon).", "r²SCAN single point, 13 runs: from 6 s (8 atoms, 224 k-points, light settings) to 64 s (16 atoms, 120 k-points, spin-polarised, light settings) on 4 vCPUs, summing to 5.9 min.", "r²SCAN single point, 4 runs (spin-polarised, light settings): from 8 s to 13 s (both of those: 8 atoms, 224 k-points) on 16 vCPUs, summing to 40 s.", "r²SCAN single point (16 atoms, 120 k-points, spin-polarised, light settings): 3 s on one H100 GPU.", "r²SCAN relaxation, 3 runs (8 atoms): from 41 s (630 k-points, 4 steps) to 1.7 min (280 k-points, spin-polarised, 5 steps) on 4 vCPUs (Intel Xeon), summing to 3.7 min.", "r²SCAN relaxation (8 atoms, 630 k-points, spin-polarised, 4 steps): 25 s on 16 vCPUs (AMD EPYC).", "r²SCAN single point with band energies (8 atoms, 280 k-points, bands at 270 k-points): 27 s on 4 vCPUs (Intel Xeon 6975P-C).", "r²SCAN single point with density of states (8 atoms, 140 k-points, 1,120-point k-mesh for the density of states): 14 s on 4 vCPUs (Intel Xeon 6975P-C).", "r²SCAN+SOC single point with density of states (8 atoms, 140 k-points, 1,120-point k-mesh for the density of states): 4 s on one H100 GPU.", "Together these used 59 vCPU-minutes and 8 s of an H100."]}}